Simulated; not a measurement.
{"formula": "Rh2UO6", "space_group": "P4_2/mnm", "property": "elastic stiffness", "method": {"name": "r²SCAN, from the stresses under strains of about 1% with the atoms relaxed, at 0 K", "program": "dft", "known_error": "In our tests of r²SCAN on semiconductors and insulators without moments, the bulk modulus was typically 6% from the measured one (167 crystals), and the shear modulus 4%, mostly too high (57)."}, "notes": ["The constants are the independent ones, in Voigt's notation, with x along a and y in the plane of a and b.", "The first three moduli are a polycrystal's, as Hill's means of Reuss's and Voigt's bounds, and they give the sound speeds and the Debye temperature. The hydrostatic bulk modulus is a single crystal's, in the limit of zero pressure. The minimum conductivity is Cahill's estimate of what vibrations alone would carry in the same solid fully disordered, at high temperature, and isn't the crystal's.", "An elastically stable crystal can still have unstable vibrations.", "The values leave out spin–orbit coupling.", "The remaining notes are on the crystal's structure and ground state.", "Where empty 5f levels set the gap, that in r²SCAN can be far narrower than a hybrid functional's, and we haven't tested it against measurement.", "With spin–orbit coupling a gap in r²SCAN is usually too narrow, so it needn't be nearer the real one than the gap without."], "caution": "Some of these results are doubtful; see the notes after them.", "values": {"bulk_modulus_GPa": 224, "shear_modulus_GPa": 66.0, "young_modulus_GPa": 180, "poisson_ratio": 0.37, "elastically_stable": true, "elastic_constants_GPa": {"C11": 253, "C12": 209, "C13": 183, "C33": 382, "C44": 59.7, "C66": 179}, "density_g_per_cm3": 8.43, "hydrostatic_bulk_modulus_GPa": 222, "bulk_modulus_bounds_GPa": [222, 226], "shear_modulus_bounds_GPa": [51.5, 80.5], "universal_anisotropy_index": 2.8, "bulk_over_shear_modulus": 3.39, "young_moduli_along_x_y_z_GPa": [76.2, 76.2, 236], "linear_compressibilities_along_x_y_z_per_TPa": [1.82, 1.82, 0.87], "longitudinal_sound_speed_km_per_s": 6.08, "transverse_sound_speed_km_per_s": 2.8, "mean_sound_speed_km_per_s": 3.15, "debye_temperature_K": 412, "minimum_lattice_thermal_conductivity_W_per_m_K": 1.3}, "structure": {"cell": {"a": 4.765, "c": 9.367}, "sites": [["Rh", "4e", 0, 0, 0.3304], ["U", "2a", 0, 0, 0], ["O", "4f", 0.3131, 0.3131, 0], ["O", "8j", 0.2985, 0.2985, 0.3322]], "relaxed_in": "r²SCAN", "starting_structure": "a calculated one from the Materials Project"}, "ground_state": {"method": "r²SCAN", "program": "dft", "energy_above_hull_meV_per_atom": 0, "magnetic_order": "none"}, "notes_on_the_results": {"notes": ["The crystal is so anisotropic that its polycrystal's shear modulus, and what follows from that, is only a rough guide."]}, "run_times": {"this_property": ["r²SCAN relaxation in a fixed cell for the elastic constants, 5 runs (18 atoms, 216 k-points): from 18 s (1 step) to 89 s (6 steps) on 16 vCPUs (AMD EPYC), summing to 4.5 min."]}}